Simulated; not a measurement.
{"step": "CH3CCH2N(CH3)CH3* → N(CH3)2* + CH3CCH2*", "face": "Ni₂Al₃(10-11)", "about": "Part of a network of reactions for the thermal atomic layer deposition of Ni2Al3 on itself. The slab was cut from the crystal at rev-vdW-DF2's lattice (a = 4.023, c = 4.895 Å), and is 8.5 Å thick, with its lowest 56% of atoms held and Al outermost. In rev-vdW-DF2 it had the lowest surface energy of 27 endings of 9 low-index faces that aren't polar, each in its smallest cell, at chemical potentials midway between those of the film's equilibria with its two neighbouring solids. In rev-vdW-DF2's tests of this slab with Cl, CO and an adatom, a finer k-mesh than the energies' moved an energy of adsorption by up to 0.01 eV (0.9%), a wider cell (where the site was the same) by 0.01 eV (0.9%), and more held layers by 0.04 eV (2.9%), where the percentages are of those energies' mean size.", "method": "Plane-wave PAW DFT in our DFT code. rev-vdW-DF2 made the structures and vibrations, from starts that learned potentials proposed, and r²SCAN+rVV10, optB88-vdW and RPBE are single points on those structures. optB88-vdW is close kin to rev-vdW-DF2, so their agreement shows little, and RPBE has no dispersion, so it binds large fragments too weakly. A star marks what is adsorbed. Each fragment is alone in its cell on a clean face, where a film that grows is crowded and rough. Energies are electronic, with no zero-point energy unless they say so. The slab is Al60Ni30, with its lowest 50 atoms held, in a cell of 1.21 nm² by 25 Å, with a dipole correction. Its k-mesh is 2×2 shifted for structures and 3×3 for energies, which are extrapolated from a Gaussian smearing of 0.2 eV. Each energy had a search for lower electronic states. rev-vdW-DF2's also tested for a magnet, and the other methods have spin only where it found one. Wavenumbers are with the slab held still, so by the reduced mass the stretch of a bond to one of its atoms is too low, by up to about half where that atom is much the lighter. Reactants and products are each at their lowest found, and apart, from runs that aren't among those timed here. Atoms count as bonded within 1.22 times the sum of their covalent radii plus 0.1 Å, and hollows of different stacking aren't told apart.", "search": "The learned potential PET-MAD began 18 scans and 40 guesses with the bonds half made, and refined the lowest, which it also tried at 24 other places. Another learned potential climbed from 32 copies of the lowest tops. DFT tried 4 of the lowest paths, and a lower one may exist. Moves between sites and conformers are taken to be faster than the step. One calculator jumped between all these structures, which is the likely cause of any warning on its trajectory's energy.", "known_errors": ["Against 15 barriers of small molecules on Ru, Rh, Ir and NiAl, derived from measurements (three are those of functionals that match molecular beams, one of them RPBE), the mean absolute error was 0.41 eV (46% of the mean size) in rev-vdW-DF2, 0.50 (55%) in r²SCAN+rVV10, 0.35 (39%) in optB88-vdW and 0.16 (18%) in RPBE. On average rev-vdW-DF2 put the 7 from the gas 0.56 eV (77%) too low, the 5 splittings on the surface 0.29 eV (31%) too low and the 3 recombinations 0.28 eV (22%) too high. In rev-vdW-DF2, 29 differences between them of over 0.2 eV (0.87 on average) were 58% off, and 86% had the right sign. So rev-vdW-DF2 missed our pass mark (0.2 eV and 25%, with differences under 50% off and 85% right in sign). RPBE met it. Trends between faces are barely tested. No measured case had a halogen, a precursor or a large ligand, or was on Mo or a silicide.", "A random 162 steps were searched again on PET-MAD alone, about three times as hard and from another seed. In rev-vdW-DF2 its top was over 0.1 eV lower (about 14% of a typical barrier) in 24, and that much higher in 11. Only 10 of the lower ones were converged saddles that lead to the products, and those were at most 0.5 eV lower.", "As a test of the program alone, VASP made r²SCAN+rVV10 single points on the same structures for 1099 steps of smaller fragments without spin. Its barriers differed from our DFT code's by a mean 0.004 eV (0.6% of their mean size), and by at most 0.03."], "outcome": "The top is a saddle that was converged on DFT's forces, with a negative curvature along its mode. DFT relaxations from its two sides gave the structures before and after it. Those could stop at 0.05 eV/Å, so either may be a shelf and no true minimum.", "top_above_the_reactants_eV": {"rev-vdW-DF2": 0.77, "r²SCAN+rVV10": 0.81, "optB88-vdW": 0.69, "RPBE": 0.68, "range": "0.13 eV, 18% of their mean size (0.12 eV without RPBE)"}, "reaction_energy_eV": {"rev-vdW-DF2": -0.58, "r²SCAN+rVV10": -0.73, "optB88-vdW": -0.62, "RPBE": -0.65, "range": "0.15 eV, 23% of their mean size (0.15 eV without RPBE)", "signs": "agree"}, "rates": {"about": "By transition-state theory, at kT/h over the highest in free energy of the top and the two sides, with no tunnelling, diffusion or count of equivalent paths. Where two fragments meet, a constant is per site, and is to be multiplied by both coverages. The adsorbate's atoms vibrate harmonically on a rigid slab, with imaginary modes and those under 50 cm⁻¹ raised to that, which understates the entropy of what is loosely bound.", "°C": [200, 300, 400], "forward": {"rev-vdW-DF2_zero_point_change_to_the_top_eV": -0.15, "rev-vdW-DF2_prefactor_over_the_top_at_300_°C_per_s": "1.7e+14", "log10_rate_constant_per_s": {"rev-vdW-DF2": [7.5, 8.8, 9.7], "r²SCAN+rVV10": [7.1, 8.5, 9.4], "optB88-vdW": [8.3, 9.5, 10.3], "RPBE": [8.4, 9.6, 10.4], "range": [1.3, 1.1, 1.0], "range_without_RPBE": [1.2, 1.0, 0.9]}}, "backward": {"rev-vdW-DF2_zero_point_change_to_the_top_eV": 0.01, "rev-vdW-DF2_prefactor_over_the_top_at_300_°C_per_s": "4.4e+13", "log10_rate_constant_per_s": {"rev-vdW-DF2": [-0.9, 1.7, 3.5], "r²SCAN+rVV10": [-2.8, 0.1, 2.2], "optB88-vdW": [-0.4, 2.1, 3.8], "RPBE": [-0.6, 1.9, 3.7], "range": [2.4, 2.0, 1.6], "range_without_RPBE": [2.4, 2.0, 1.6]}}}, "in_rev-vdW-DF2": {"apart": {"CH3CCH2N(CH3)CH3*": "C to 2 Al; N to 1 Al", "CH3CCH2*": "C to 2 Al (×2)", "N(CH3)2*": "N to 2 Al"}, "along_the_path": {"before": {"eV_against_the_top_on_the_structures_mesh": -0.73, "parting_C6–N9_Å": 1.52, "bonded": "C to 2 Al; N to 1 Al"}, "top": {"eV_against_the_top_on_the_structures_mesh": 0.0, "parting_C6–N9_Å": 2.43, "bonded": "C to 2 Al; N to 1 Al"}, "after": {"eV_against_the_top_on_the_structures_mesh": -0.52, "parting_C6–N9_Å": 3.42, "bonded": "C to 1 Al; N to 1 Al"}}, "at_the_top": {"bonds_to_the_slab_Å": {"C5–Al(s)": [2.1, 2.27], "N9–Al(s)": [1.92]}, "own_bonds_Å": {"C1–C5": 1.53, "C5–C6": 1.38, "N9–C10": 1.45, "N9–C14": 1.45}, "bader_charge_e": -1.66, "bader_charges_e": {"C1": 0.01, "C5": -0.9, "C6": -0.03, "N9": -1.27, "C10": 0.33, "C14": 0.33}, "work_function_eV": {"clean": 3.87, "with_it": 3.54}, "largest_move_of_a_slab_atom_Å": 0.41, "wavenumbers_cm-1": "101i 80 92 104 120 129 163 184 209 245 246 259 271 280 350 462 510 704 882 917 951 968 997 1040 1059 1099 1120 1143 1204 1312 1344 1379 1401 1409 1418 1421 1426 1430 1447 1469 2730 2828 2889 2893 2904 2941 2953 2957 2962 2968 3028", "structure_Å": "C1 0.00 0.00 2.85; H2 -0.86 -0.39 2.29; H3 -0.39 0.79 3.52; H4 0.36 -0.83 3.49; C5 1.10 0.56 1.95; C6 2.27 0.89 2.59; H7 2.42 0.70 3.67; H8 3.00 1.60 2.17; N9 4.27 -0.42 2.16; C10 5.22 0.31 2.98; H11 4.87 0.36 4.03; H12 5.33 1.34 2.61; H13 6.23 -0.15 2.99; C14 3.99 -1.72 2.73; H15 4.76 -2.49 2.48; H16 3.94 -1.67 3.83; H17 3.02 -2.11 2.36; Al(s) 1.41 -0.86 0.20; Al(s) 0.79 1.74 0.24; Al(s) 4.27 -0.20 0.25"}}, "run_times": ["a search for a fragment's poses with the learned potential PET-MAD (107 atoms): 700 s on 16 vCPUs (AMD EPYC).", "a search for a step's saddles with the learned potential PET-MAD (107 atoms): 1,765 s on 16 vCPUs (Intel Xeon).", "rev-vdW-DF2 search for a saddle and its ends in our DFT code, with the learned potential PET-MAD choosing the steps, 2 runs (107 atoms): 1,144 to 1,185 s each on 16 vCPUs (AMD EPYC, Intel Xeon).", "rev-vdW-DF2 relaxation of a slab in our DFT code (90 atoms): 31 s on 16 vCPUs (AMD EPYC).", "rev-vdW-DF2 single point on a slab in our DFT code, with a search for lower electronic states, 3 runs (90 to 107 atoms): 43 to 885 s each on 16 vCPUs (Intel Xeon).", "r²SCAN+rVV10 single point on a slab in our DFT code, with a search for lower electronic states, 2 runs (90 to 107 atoms): 135 to 433 s each on 16 vCPUs (AMD EPYC, Intel Xeon).", "optB88-vdW single point on a slab in our DFT code, with a search for lower electronic states, 2 runs (90 to 107 atoms): 32 to 49 s each on 16 vCPUs (AMD EPYC).", "RPBE single point on a slab in our DFT code, with a search for lower electronic states, 2 runs (90 to 107 atoms): 40 to 42 s each on 16 vCPUs (AMD EPYC).", "searches for saddles and their ends with a learned potential, and not DFT (107 atoms): 9 s on one shared H100.", "rev-vdW-DF2 force constants of an adsorbate by finite differences in our DFT code, 3 runs (107 atoms): 349 to 1,099 s each on 16 vCPUs (AMD EPYC, Intel Xeon)."]}